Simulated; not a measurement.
{"formula": "AlSnSbO6", "space_group": "P-31c", "property": "point defect", "of": {"defect": "O vacancy"}, "method": {"name": "HSE06 supercell at one k-point, with the atoms held where r²SCAN left them after a search in PBEsol, and corrected for its size", "program": "VASP 6.6.1, with our DFT code for the band gap and the permittivities, and pydefect 0.10.1 for the correction", "known_error": "Seven anion vacancies' levels were 0.5 eV from measured ones on average."}, "notes": ["Charges from +2 to 0 were calculated, in a supercell of 72 atoms whose images lie 10.0 Å apart. There, at one mean-value k-point, away from Γ, VASP relaxed six defect structures with PBEsol, and then, with r²SCAN, the best at each charge that the defect held. A relaxation stops, often at its first step in the second functional, once it is predicted to gain under 4 meV more in the first or 8 meV in the second, and that gain is counted. One that runs out of steps may have up to 50 meV left. The size correction (after Kumagai and Oba) uses a static permittivity of 10.7 to 12.3 by axis.", "VASP then ran HSE06 on three of the defect's structures and on the perfect cell, with the atoms held. Those are the states that were stable in r²SCAN or might become so, and the hybrid hasn't tested any other charge. The valence-band top is the perfect cell's highest level, moved by r²SCAN's step from its k-point to the true top, and the gap of 3.6 eV is HSE06's by our DFT code. These values leave out spin–orbit coupling, which hardly changes the ground state's gap.", "The remaining notes are on the crystal's structure and ground state.", "The gap in r²SCAN is typically 20 to 30% too narrow, by our tests."], "caution": "Some of these results are doubtful; see the notes after them.", "values": {"host_band_gap_eV": 3.56, "stable_charges": [2, 1, 0], "further_charges_may_be_stable": true, "transition_levels": [{"charges": "+2/+1", "above_valence_band_eV": 2.31, "below_conduction_band_eV": 1.25}, {"charges": "+1/0", "above_valence_band_eV": 2.36, "below_conduction_band_eV": 1.2}]}, "structure": {"cell": {"a": 4.997, "c": 8.867}, "sites": [["Al", "2c", "1/3", "2/3", 0.25], ["Sn", "2b", 0, 0, 0], ["Sb", "2d", "2/3", "1/3", 0.25], ["O", "12i", 0.0113, 0.3521, 0.1323]], "relaxed_in": "r²SCAN", "starting_structure": "a calculated one from the Alexandria database"}, "ground_state": {"method": "r²SCAN", "program": "our DFT code", "energy_above_hull_meV_per_atom": 42, "magnetic_order": "none"}, "notes_on_the_results": {"notes": ["As the Fermi level rises through the gap, the defect's charge goes from +2 to +1, then 0. (+2/+1) lies 2.31 eV above the valence-band top and 1.25 eV below the conduction-band bottom. (+1/0) lies 2.36 eV above the valence-band top and 1.20 eV below the conduction-band bottom. No negative state was found to be stable in the gap.", "Counting from the valence-band top, the study from r²SCAN's energies, in the same gap, has (+2/+1) at 2.23 eV; (+1/0) at 2.37 eV.", "At a charge of +2, its nearest Al (at first 1.90 Å away) moves about 0.25 Å outwards, its nearest Sb (at first 1.98 Å away) moves about 0.25 Å outwards, and its nearest Sn (at first 2.09 Å away) moves about 0.3 Å outwards. At a charge of +1, with one unpaired electron and 65% of the atoms' spin on one Sb and three O, its nearest Al (at first 1.90 Å away) moves about 0.25 Å outwards, its nearest Sb (at first 1.98 Å away) moves about 0.05 Å inwards, and its nearest Sn (at first 2.09 Å away) moves about 0.2 Å outwards. At a charge of 0, its nearest Al (at first 1.90 Å away) moves about 0.2 Å outwards, its nearest Sb (at first 1.98 Å away) moves about 0.25 Å inwards, and its nearest Sn (at first 2.09 Å away) moves about 0.05 Å outwards.", "No run was made at a negative charge, since the search stops where PBEsol shows no level of the defect's own for more electrons, so such a state isn't ruled out.", "The charge +1 is stable by only 0.02 eV, which is within this method's error, so it may not be stable at all. HSE06 often makes so wide a gap too narrow, by a few tenths of an eV or, in the widest, by over 2 eV, so levels may lie further from one edge or both than is given, and one just inside the true gap may be missed."]}, "run_times": {"this_property": ["Our DFT code, r²SCAN single point (18 atoms, 75 k-points): 11 s on 4 vCPUs (Intel Xeon).", "Our DFT code, HSE06 single point with band energies (18 atoms, 75 k-points, bands at 1 k-point): 76 s on 16 vCPUs (Intel Xeon).", "Our DFT code, r²SCAN single point with band energies (18 atoms, 144 k-points, bands at 4 k-points): 13 s on 4 vCPUs (Intel Xeon).", "Our DFT code, r²SCAN DFPT Γ-point phonons, permittivity and Born charges with their ground state (18 atoms, 75 k-points, further k-points of its own for the field's response): 55 s on 16 vCPUs (Intel Xeon).", "pydefect, finite-size charge corrections, 8 runs: 2 to 3 s each on 4 vCPUs, summing to 17 s.", "Its runs, timed or not, include those on the perfect crystal, and the semilocal search for the defect's structures."]}}